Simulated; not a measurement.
{"formula": "Zr3I2Br4", "space_group": "P3m1", "property": "effective masses", "method": {"name": "r²SCAN+rVV10 without spin–orbit coupling or phonons, as the bare bands' conductivity masses, averaged over each edge's carriers at 300 K", "program": "The DFT code and BoltzTraP2 26.3.1", "known_error": "In our tests against HSE06 with spin–orbit coupling, r²SCAN's mean masses were 8% off for the electrons of 12 semiconductors and 13% off for the holes of nine, which were mostly too light."}, "notes": ["A carrier's mass is the harmonic mean over directions.", "The distance to the next band is the least at one k-point, among the states within 0.1 eV of the edge.", "Spin–orbit coupling on its heavy atoms can change the masses markedly.", "Values are capped at 50 mₑ. A heavier mass is only rough, and the interpolation's noise can make it far too light.", "Coordinates of k are in the reciprocal axes of the conventional cell."], "caution": "The crystal's structure or ground state is in some doubt; see the notes after the results.", "structure": {"cell": {"a": 3.628, "c": 21.727}, "sites": [["Zr", "1a", 0, 0, 0], ["Zr", "1a", 0, 0, 0.3557], ["Zr", "1b", "1/3", "2/3", 0.6688], ["I", "1b", "1/3", "2/3", 0.0926], ["I", "1b", "1/3", "2/3", 0.9074], ["Br", "1a", 0, 0, 0.5863], ["Br", "1a", 0, 0, 0.7514], ["Br", "1b", "1/3", "2/3", 0.2732], ["Br", "1b", "1/3", "2/3", 0.4382]], "relaxed_in": "r²SCAN+rVV10", "starting_structure": "a calculated one from the Alexandria database"}, "values": {"electron_mass_mₑ": 0.7, "electron_masses_by_direction_mₑ": {"in the ab plane": 0.65, "along c": 0.82}, "electron_density_of_states_mass_mₑ": 2.2, "effective_density_of_conduction_states_at_300_K_per_cm3": 7.9e+19, "conduction_bottom_at": "near k = (0.14, 0.14, 0)", "distance_to_the_next_conduction_band_eV": 0.06, "hole_mass_mₑ": 0.68, "hole_masses_by_direction_mₑ": {"in the ab plane": 0.45, "along c": "over 50"}, "hole_density_of_states_mass_mₑ": 1.4, "effective_density_of_valence_states_at_300_K_per_cm3": 4.2e+19, "valence_top_at": "H", "distance_to_the_next_valence_band_eV": 0.36}, "ground_state": {"method": "r²SCAN+rVV10", "program": "dft", "energy_above_hull_meV_per_atom": 41, "magnetic_order": "none"}, "notes_on_the_results": {"notes": ["Holes, whose edge lies at H: 0.45 mₑ in the ab plane and 1800 along c, with a harmonic mean of 0.68. Their density-of-states mass, with all bands and valleys, is 1.42 mₑ. At the edge's own wavevector, the next band lies 0.37 eV lower. Among the states within 0.1 eV of the edge, that vertical distance falls to about 0.36 eV.", "The remaining notes are on the crystal's structure and ground state.", "At its size, the gap in r²SCAN+rVV10 is typically 20 to 40% too narrow, by our tests, and can be under half the real one."]}, "run_times": {"this_property": ["r²SCAN+rVV10 single point with band energies, 2 runs (9 atoms, 144 k-points): 9 s (bands at 1 k-point) and 15 s (bands at 38 k-points) on 4 vCPUs.", "r²SCAN+rVV10 single point with band energies, 5 runs (9 atoms, 144 k-points): from 14 s (bands at 84 k-points) to 32 s (bands at 320 k-points) on 16 vCPUs (Intel Xeon), summing to 1.9 min.", "BoltzTraP2, band interpolation and Boltzmann transport (9 atoms, 7 bands, 502 irreducible k-points): 25 s on 4 vCPUs (AMD EPYC).", "Together these used 34 vCPU-minutes."]}}